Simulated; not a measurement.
{"title": "B(CH₃)₃(g) → B(CH₃)₂* + CH₃*, at two neighbouring rebonded atoms at a step's foot (bare Si and bare Si) on otherwise H-covered Si(001)-2×1 with rebonded SB steps", "sort": "dissociative adsorption", "process": "epitaxy on Si from the vapour, or its doping, pretreatment or contamination", "equation": "B(CH₃)₃(g) → B(CH₃)₂* + CH₃*", "surface": "H-covered Si(001)-2×1 with rebonded SB steps: a strip of the top layer, three dimers long, that repeats every eight surface spacings. The steps cross its dimer rows, and the lower terrace's first atoms are bonded to their edges. Each dangling bond bears H, except at the reacting site. The site is two neighbouring rebonded atoms at a step's foot (Si and Si), which are bare. What it costs to uncover a site isn't counted. In the equation, * marks a group on the surface.", "molecules": ["trimethylborane"], "series": [{"series": "dissociative adsorption, as the face changes (reaction: B(CH₃)₃(g) → B(CH₃)₂* + CH₃*; crystal: Si; cover of the other sites: H)", "what_changes": "the face", "here": "(001)-2×1 with rebonded SB steps, at two neighbouring rebonded atoms at a step's foot (bare Si and bare Si)"}, {"series": "dissociative adsorption, as the reaction changes (crystal: Si; face: (001)-2×1 with rebonded SB steps; cover of the other sites: H; at two neighbouring rebonded atoms at a step's foot (bare Si and bare Si))", "what_changes": "the reaction", "here": "B(CH₃)₃(g) → B(CH₃)₂* + CH₃*"}], "method": {"slab": "The slab has 7 atomic layers, and was built at the bulk's r²SCAN+rVV10 lattice constants. Its lowest two layers are held, as is the underside's ending of H. The top's reconstruction and cover were chosen, and weren't tested against others. For this record DFT relaxed all but the 128 held atoms of the slab's 294 (Si₂₀₄H₉₀), in a periodic cell of 15.37 by 30.75 Å at 90° (4.73 nm²) that is 25 Å high.", "dft": "Plane-wave PAW DFT in our DFT code, with a cutoff of 510 eV (around which the plane waves fade out), the single k-point (0.25, 0.25), Gaussian smearing of 0.02 eV and a dipole correction. Each gas is one molecule in a box, at the same cutoff. Structures were converged on r²SCAN+rVV10's own forces, to 0.03 eV/Å unless a doubt says otherwise, by our optimiser, in which a learned potential only chooses the next point. Each energy is then a single point with a search for lower electronic states, magnetic ones included. The values in HSE06-D3(BJ), rev-vdW-DF2, RPBE and ωB97M-V are such single points on r²SCAN+rVV10's structures, and not those methods' own minima or saddles. RPBE has no dispersion term, so can put a state that dispersion binds, as it does a large adsorbed molecule, far too high.", "search": "Paths were searched with the potential PET-MAD (PET-MAD-S 1.6, learned from r²SCAN without spin), with D3(BJ) added. From 2 choices of reacting atoms it relaxed 97 poses with the bonds half made, tried to climb from 3 of them to saddles, and drove the bonds from 10 other starts, and found 9 paths, repeats included. One of the lowest paths was then tried in DFT. Each saddle has a negative curvature in DFT, and was followed down on both sides. A lower path, or another reaction altogether, may exist. Any barrier between the gas and the path's start wasn't searched for in DFT.", "zero_point_terms": "They are harmonic, from the vibrations of 20 atoms at and around the reacting bonds, with all the others held. Each is for r²SCAN+rVV10's own states, and needn't suit a method whose value is between others."}, "known_errors": ["This sort of step missed our check against measurements. Against 3 measured activation energies of hydrides' and HCl's sticking on Si(001) and Ge(001), with zero-point terms added and the lowest of our mechanisms for each, r²SCAN+rVV10 was off by 0.33 eV on average (98% of their mean size), and too low in each. On the same structures the error was 0.26 eV (77%) in HSE06-D3(BJ), 0.21 eV (62%) in rev-vdW-DF2, 0.19 eV (57%) in RPBE. An apparent activation energy of sticking is only a rough measure of the saddle's energy from the gas.", "In 94 random steps of this kind, a second search with two to four times the tries found a path more than 0.1 eV lower, or one with no barrier, in 6, where barriers averaged 1.0 eV. Six slower ones hadn't ended, and neither search can find a mechanism that wasn't among its routes.", "On our structures, mostly of non-metals, VASP's single points repeated 133 of r²SCAN+rVV10's barriers to 0.008 eV on average (1% of their mean size), and 159 reaction energies to 0.012 eV (1%). A finer k-mesh moved such values by under 0.01 eV on average (under 1%), and by 0.17 eV at most.", "Energies are electronic ones, extrapolated to no smearing, with no zero-point, thermal or entropy terms and no spin–orbit coupling. They hold for this slab and coverage, and the slab's size wasn't varied for this case."], "reacting_bonds": {"site_and_mechanism": "B(CH₃)₂ goes to a surface Si atom and CH₃ to the other", "bonds_to_form": ["B295–Si24", "C296–Si23"], "bonds_to_break": ["B295–C296"]}, "outcome": "One saddle was found on the path.", "values": [{"quantity": "barrier", "definition": "The energy of the saddle less that of the adsorbed complex. The path itself starts 0.07 eV above the latter, and no barrier between those two was calculated.", "eV": {"r²SCAN+rVV10": 0.19, "HSE06-D3(BJ)": 0.18, "rev-vdW-DF2": 0.27, "RPBE": 0.24, "ωB97M-V": 0.08}, "agreement": "The slab's 4 methods with dispersion span 0.19 eV, or 100% of r²SCAN+rVV10's value.", "zero_point_term_to_add_eV": {"r²SCAN+rVV10": 0.02}}, {"quantity": "saddle's energy from the gas", "definition": "The energy of the saddle less that of the reactants apart. It's negative where the saddle lies below the gas's level.", "eV": {"r²SCAN+rVV10": -0.42, "HSE06-D3(BJ)": -0.51, "rev-vdW-DF2": -0.57, "RPBE": 0.27, "ωB97M-V": -0.65}, "agreement": "The slab's 4 methods with dispersion agree on the sign, and span 0.23 eV, or 55% of r²SCAN+rVV10's value. RPBE, without dispersion, has the opposite sign to r²SCAN+rVV10.", "zero_point_term_to_add_eV": {"r²SCAN+rVV10": 0.03}}, {"quantity": "reverse barrier", "definition": "The energy of the saddle less that of the path's end.", "eV": {"r²SCAN+rVV10": 1.9, "HSE06-D3(BJ)": 1.91, "rev-vdW-DF2": 1.74, "RPBE": 1.88, "ωB97M-V": 2.04}, "agreement": "The slab's 4 methods with dispersion span 0.30 eV, or 16% of r²SCAN+rVV10's value.", "zero_point_term_to_add_eV": {"r²SCAN+rVV10": -0.01}}, {"quantity": "adsorption energy", "definition": "The energy of the adsorbed complex less that of the reactants apart. It's negative where the gas binds. In that state Si24–B295 formed already, though none of the step's bonds has parted. Only places near the reacting sites were searched.", "eV": {"r²SCAN+rVV10": -0.61, "HSE06-D3(BJ)": -0.69, "rev-vdW-DF2": -0.84, "RPBE": 0.03, "ωB97M-V": -0.73}, "agreement": "The slab's 4 methods with dispersion agree on the sign, and span 0.23 eV, or 38% of r²SCAN+rVV10's value.", "zero_point_term_to_add_eV": {"r²SCAN+rVV10": 0.01}}, {"quantity": "reaction energy", "definition": "The energy of the path's end less that of the reactants apart. It's negative where the step releases energy. The product is the minimum in which this path ends, and may not be the lowest.", "eV": {"r²SCAN+rVV10": -2.32, "HSE06-D3(BJ)": -2.42, "rev-vdW-DF2": -2.31, "RPBE": -1.61, "ωB97M-V": -2.69}, "agreement": "The slab's 4 methods with dispersion agree on the sign, and span 0.38 eV, or 16% of r²SCAN+rVV10's value. RPBE, without dispersion, has the same sign as r²SCAN+rVV10.", "zero_point_term_to_add_eV": {"r²SCAN+rVV10": 0.04}}], "rate_constants": {"about": "log₁₀ of rates in s⁻¹ over one saddle at one site, by harmonic transition-state theory. Each takes its method's energies, and r²SCAN+rVV10's quantum vibrations of the atoms that the zero-point terms cover, with those under 50 cm⁻¹ raised to that. The spread is that of the methods with dispersion. It isn't the whole error, since tunnelling, other paths, anharmonic motion and the other atoms' entropy are left out. None is given where a barrier is too low for the theory, or from a molecule that the method binds by under 3kT. They haven't been checked against measurements, and aren't rates of growth or etching.", "tables": [{"of": "From the gas over the saddle. It's for a free site and an ideal gas at 1 Torr, and holds while adsorbed molecules mostly desorb again. None is given where they would mostly fill the site.", "rates": [{"celsius": 400, "log10_per_second": {"r²SCAN+rVV10": 2.6, "HSE06-D3(BJ)": 3.3, "rev-vdW-DF2": 3.7, "RPBE": -2.5, "ωB97M-V": 4.3}, "spread_in_decades": 1.7}, {"celsius": 600, "log10_per_second": {"r²SCAN+rVV10": 2.1, "HSE06-D3(BJ)": 2.6, "rev-vdW-DF2": 2.9, "RPBE": -1.9, "ωB97M-V": 3.4}, "spread_in_decades": 1.3}, {"celsius": 800, "log10_per_second": {"r²SCAN+rVV10": 1.8, "HSE06-D3(BJ)": 2.2, "rev-vdW-DF2": 2.5, "RPBE": -1.4, "ωB97M-V": 2.8}, "spread_in_decades": 1.0}, {"celsius": 1000, "log10_per_second": {"r²SCAN+rVV10": 1.6, "HSE06-D3(BJ)": 1.9, "rev-vdW-DF2": 2.2, "RPBE": -1.1, "ωB97M-V": 2.5}, "spread_in_decades": 0.9}]}, {"of": "From the adsorbed complex over the saddle. The molecule can desorb instead, so this doesn't rank gases by how readily they react.", "rates": [{"celsius": 400, "log10_per_second": {"r²SCAN+rVV10": 11.0, "HSE06-D3(BJ)": 11.1, "rev-vdW-DF2": 10.4, "RPBE": null, "ωB97M-V": 11.8}, "spread_in_decades": 1.4}, {"celsius": 600, "log10_per_second": {"r²SCAN+rVV10": 11.4, "HSE06-D3(BJ)": 11.4, "rev-vdW-DF2": 10.9, "RPBE": null, "ωB97M-V": 12.0}, "spread_in_decades": 1.1}, {"celsius": 800, "log10_per_second": {"r²SCAN+rVV10": 11.6, "HSE06-D3(BJ)": 11.7, "rev-vdW-DF2": 11.3, "RPBE": null, "ωB97M-V": 12.1}, "spread_in_decades": 0.8}, {"celsius": 1000, "log10_per_second": {"r²SCAN+rVV10": 11.8, "HSE06-D3(BJ)": 11.8, "rev-vdW-DF2": 11.5, "RPBE": null, "ωB97M-V": 12.2}, "spread_in_decades": 0.7}]}, {"of": "Backwards from the path's end over the saddle.", "rates": [{"celsius": 400, "log10_per_second": {"r²SCAN+rVV10": -2.7, "HSE06-D3(BJ)": -2.8, "rev-vdW-DF2": -1.6, "RPBE": -2.6, "ωB97M-V": -3.8}, "spread_in_decades": 2.2}, {"celsius": 600, "log10_per_second": {"r²SCAN+rVV10": 0.5, "HSE06-D3(BJ)": 0.4, "rev-vdW-DF2": 1.4, "RPBE": 0.6, "ωB97M-V": -0.4}, "spread_in_decades": 1.8}, {"celsius": 800, "log10_per_second": {"r²SCAN+rVV10": 2.5, "HSE06-D3(BJ)": 2.5, "rev-vdW-DF2": 3.2, "RPBE": 2.6, "ωB97M-V": 1.8}, "spread_in_decades": 1.4}, {"celsius": 1000, "log10_per_second": {"r²SCAN+rVV10": 3.9, "HSE06-D3(BJ)": 3.9, "rev-vdW-DF2": 4.5, "RPBE": 4.0, "ωB97M-V": 3.3}, "spread_in_decades": 1.2}]}]}, "notes": ["HSE06-D3(BJ)'s values are less sure, since the program warned of the saddle and the adsorbed complex (dispersion reference change)."], "states": {"about": "All of these are r²SCAN+rVV10's, unless a key names another method. An atom's number is its place in the cell, and a bonded neighbour is any atom within about 1.3 times the sum of the covalent radii, which at a saddle can be a mere contact. Energies count from the surface before the step, with any arriving gas far away. An imaginary wavenumber is from DFT's curvature along a direction that the optimiser's model gave, so its size is a lower limit. Bader's charges are left out where their basins were doubtful, and on a slab with covalent bonds between like atoms, where their signs can mislead. Löwdin's are on another scale, and are too positive by the electrons that their orbitals miss, as their mean shows. Atoms' moments are Hirshfeld's. A slab's gap and edges are those of the whole thin slab at its k-points, surface states and underside included, so they aren't the material's own. Those points omit Γ, so they can overstate even the slab's gap, and serve only to compare states. Where a molecule has no bound empty level, its LUMO is a state of its box. The dipole is the whole cell's, and is positive where its positive end is on top.", "in_order": [{"state": "the surface before the step", "is": "a minimum", "bonded_neighbours_Å": {"Si23": "Si55 2.37, Si54 2.38, Si27 2.50", "Si24": "Si55 2.37, Si56 2.38, Si28 2.50"}, "loewdin_charges_e": {"Si23": 0.04, "Si24": 0.04, "mean of all atoms": 0.04}, "moments_muB": {"cell": 0.0, "Si24": -0.59, "Si23": 0.59}, "gap_eV": {"r²SCAN+rVV10": 1.2, "HSE06-D3(BJ)": 1.56}, "band_edges_from_the_vacuum_eV": {"r²SCAN+rVV10": {"highest_filled": -5.09, "lowest_empty": -3.89}, "HSE06-D3(BJ)": {"highest_filled": -5.27, "lowest_empty": -3.71}}, "dipole_e_Å": 0.45}, {"state": "the arriving gas", "is": "a molecule of BC₃H₉", "lengths_Å": {"B295–C296": 1.57}, "bonded_neighbours_Å": {"B295": "C304 1.57, C300 1.57, C296 1.57", "C296": "H298 1.09, H299 1.09, H297 1.10, B295 1.57"}, "loewdin_charges_e": {"B295": 0.45, "C296": -0.63, "mean of all atoms": 0.03}, "homo_lumo_gap_eV": {"r²SCAN+rVV10": 6.68, "HSE06-D3(BJ)": 7.56}}, {"state": "the adsorbed complex", "is": "a minimum off the path, the lowest that was found with the gas whole, which may lie at another site", "energy_eV": -0.61, "lengths_Å": {"B295–C296": 1.61, "B295–Si24": 2.1, "H299–Si23": 1.98}, "bonded_neighbours_Å": {"Si23": "Si55 2.34, Si54 2.39, Si27 2.49", "Si24": "B295 2.10, Si55 2.39, Si56 2.43, Si28 2.53", "B295": "C296 1.61, C304 1.62, C300 1.64, Si24 2.10", "C296": "H298 1.09, H297 1.10, H299 1.16, B295 1.61", "H299": "C296 1.16"}, "loewdin_charges_e": {"Si23": 0.27, "Si24": 0.21, "B295": -0.01, "C296": -0.48, "H299": 0.11, "mean of all atoms": 0.04}, "gap_eV": {"r²SCAN+rVV10": 1.21, "HSE06-D3(BJ)": 1.64}, "dipole_e_Å": 0.26}, {"state": "the path's start", "is": "a minimum", "energy_eV": -0.54, "lengths_Å": {"B295–Si24": 2.12, "C296–Si23": 2.92, "B295–C296": 1.62}}, {"state": "the saddle", "is": "a saddle", "energy_eV": -0.42, "lengths_Å": {"B295–Si24": 2.12, "C296–Si23": 2.29, "B295–C296": 1.8}, "angles_deg": {"C296–B295–Si24": 102, "B295–C296–Si23": 127}, "imaginary_wavenumber_per_cm": 449, "bonded_neighbours_Å": {"Si23": "C296 2.29, Si55 2.38, Si54 2.42, Si27 2.50", "Si24": "B295 2.12, Si55 2.40, Si56 2.43, Si28 2.54", "B295": "C304 1.60, C300 1.61, C296 1.80, Si24 2.12", "C296": "H297 1.09, H299 1.09, H298 1.10, B295 1.80, Si23 2.29"}, "loewdin_charges_e": {"Si23": 0.3, "Si24": 0.15, "B295": 0.04, "C296": -0.57, "mean of all atoms": 0.04}, "gap_eV": {"r²SCAN+rVV10": 1.41, "HSE06-D3(BJ)": 1.84}, "dipole_e_Å": 0.42}, {"state": "the path's end", "is": "a minimum", "energy_eV": -2.32, "lengths_Å": {"B295–Si24": 2.03, "C296–Si23": 1.89, "B295–C296": 3.68}, "bonded_neighbours_Å": {"Si23": "C296 1.89, Si55 2.39, Si54 2.40, Si27 2.52", "Si24": "B295 2.03, Si55 2.40, Si56 2.41, Si28 2.50", "B295": "C300 1.56, C304 1.56, Si24 2.03", "C296": "H297 1.09, H299 1.09, H298 1.09, Si23 1.89"}, "loewdin_charges_e": {"Si23": 0.39, "Si24": 0.15, "B295": 0.18, "C296": -0.72, "mean of all atoms": 0.04}, "gap_eV": {"r²SCAN+rVV10": 1.42, "HSE06-D3(BJ)": 1.85}, "dipole_e_Å": 0.72}]}, "structures": {"about": "Positions in Å of the reacting groups and the atoms that hold them, with the vacuum along +z. The slab is periodic in its plane, so two bonded atoms may be printed a cell apart. The minima and saddles are r²SCAN+rVV10's.", "the path's start": "Si23 7.79 10.70 13.46; Si24 11.43 10.60 13.90; Si27 7.77 13.20 13.54; Si28 11.47 13.11 13.58; Si54 5.74 9.83 12.59; Si55 9.70 9.84 12.42; Si56 13.38 9.89 12.63; B295 10.78 9.99 15.83; C296 9.22 9.57 15.74; H297 8.73 9.51 16.72; H298 8.59 10.38 15.22; H299 9.02 8.63 15.21; C300 11.02 11.26 16.81; H301 10.76 10.98 17.84; H302 12.05 11.61 16.83; H303 10.39 12.13 16.55; C304 11.68 8.67 16.16; H305 11.37 8.23 17.12; H306 11.59 7.88 15.41; H307 12.75 8.92 16.25", "the saddle": "Si23 7.80 10.69 13.59; Si24 11.41 10.57 13.89; Si27 7.75 13.19 13.52; Si28 11.45 13.10 13.58; Si54 5.76 9.84 12.62; Si55 9.68 9.89 12.37; Si56 13.38 9.87 12.64; B295 10.66 9.90 15.75; C296 8.88 10.06 15.51; H297 8.26 10.05 16.41; H298 9.02 11.08 15.13; H299 8.76 9.19 14.87; C300 11.07 10.89 16.94; H301 10.60 10.59 17.89; H302 12.15 10.87 17.11; H303 10.79 11.94 16.77; C304 10.98 8.34 15.93; H305 10.48 7.92 16.82; H306 10.68 7.73 15.08; H307 12.06 8.17 16.07", "the path's end": "Si23 7.72 10.61 13.77; Si24 11.50 10.65 13.78; Si27 7.75 13.12 13.57; Si28 11.47 13.14 13.55; Si54 5.78 9.88 12.56; Si55 9.62 9.86 12.52; Si56 13.43 9.88 12.56; B295 11.43 9.93 15.67; C296 7.76 9.98 15.54; H297 6.87 10.31 16.09; H298 8.64 10.36 16.07; H299 7.78 8.89 15.56; C300 11.54 10.91 16.88; H301 11.24 10.49 17.84; H302 12.61 11.16 16.97; H303 11.05 11.87 16.73; C304 11.37 8.38 15.85; H305 10.92 8.05 16.80; H306 10.90 7.84 15.03; H307 12.41 8.03 15.87"}, "run_times": ["relaxations with the learned potential PET-MAD and D3(BJ) (294 atoms): 71 s on 8 vCPUs (AMD EPYC).", "r²SCAN+rVV10 relaxation in our DFT code, with the learned potential PET-MAD choosing the steps, 7 runs (294 to 307 atoms): 147 to 2,417 s each on 16 vCPUs (AMD EPYC, Intel Xeon).", "a run of our DFT code that needed more memory, 14 runs (294 to 307 atoms): 99 to 800 s each on 16 vCPUs (AMD EPYC, Intel Xeon).", "r²SCAN+rVV10 single point in our DFT code, with a search for lower electronic states, 10 runs (294 to 307 atoms): 301 to 699 s each on 32 vCPUs (AMD EPYC, AMD EPYC 9755, Intel Xeon).", "search for the step's paths with the learned potential PET-MAD and D3(BJ) (307 atoms): 4,243 s on 16 vCPUs (Intel Xeon).", "r²SCAN+rVV10 relaxation of a molecule in our DFT code, with the learned potential PET-MAD choosing the steps (13 atoms): 23 s on 8 vCPUs (AMD EPYC).", "r²SCAN+rVV10 single point of a molecule in our DFT code, with a search for lower electronic states (13 atoms): 23 s on 8 vCPUs (AMD EPYC).", "r²SCAN+rVV10 search for saddles and their ends in our DFT code, with the learned potential PET-MAD choosing the steps (307 atoms): 5,734 s on 16 vCPUs (Intel Xeon).", "rev-vdW-DF2 single point of a molecule in our DFT code, with a search for lower electronic states (13 atoms): 14 s on 8 vCPUs (AMD EPYC).", "RPBE single point of a molecule in our DFT code, with a search for lower electronic states (13 atoms): 8 s on 8 vCPUs (AMD EPYC).", "HSE06-D3(BJ) single point of a molecule in our DFT code, with a search for lower electronic states (13 atoms): 18 s on 8 vCPUs (AMD EPYC).", "ωB97M-V single point of a molecule in our DFT code, with a search for lower electronic states (13 atoms): 80 s on 8 vCPUs (AMD EPYC).", "rev-vdW-DF2 single point in our DFT code, with a search for lower electronic states (294 atoms): 193 s on 32 vCPUs (AMD EPYC).", "RPBE single point in our DFT code, with a search for lower electronic states (294 atoms): 296 s on 16 vCPUs (AMD EPYC).", "HSE06-D3(BJ) single point in our DFT code, with a search for lower electronic states (294 atoms): 47 s on one H200.", "ωB97M-V single point in our DFT code, with a search for lower electronic states (294 atoms): 289 s on one H200.", "rev-vdW-DF2 single points on 3 structures in our DFT code, with a search for lower electronic states (307 atoms): 1,258 s on 32 vCPUs (Intel Xeon).", "RPBE single points on 3 structures in our DFT code, with a search for lower electronic states (307 atoms): 1,987 s on 16 vCPUs (Intel Xeon).", "HSE06-D3(BJ) single points on 3 structures in our DFT code, with a search for lower electronic states (307 atoms): 9,362 s on 32 vCPUs (Intel Xeon).", "a run of our DFT code that needed more memory (307 atoms): 3,487 s on 32 vCPUs (AMD EPYC 9755).", "a run of our DFT code that needed more memory (307 atoms): 3,545 s on 60 vCPUs (Intel Xeon).", "ωB97M-V single points on 3 structures in our DFT code, with a search for lower electronic states (307 atoms): 780 s on one H100.", "r²SCAN+rVV10 force constants by finite differences in our DFT code, 4 runs (294 to 307 atoms): 4,461 to 12,492 s each on 16 vCPUs (AMD EPYC, Intel Xeon).", "r²SCAN+rVV10 force constants by finite differences in our DFT code (13 atoms): 212 s on 8 vCPUs (AMD EPYC)."]}